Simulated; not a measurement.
{"formula": "PdNpI6", "space_group": "C2/m", "property": "band gap", "method": {"name": "HSE06, without phonons or spin–orbit coupling", "program": "dft", "known_error": "We have no test on such magnets, and in our tests on four magnetic dioxides of actinides HSE06 missed the measured gap by 0.3 eV on average."}, "notes": ["Whether the gap is direct is judged in the zone of the magnetic cell, which is twice as large as the crystal's primitive cell and folds its bands.", "Spin–orbit coupling, which is left out, splits a partly filled f shell, and may change this gap markedly.", "The remaining notes are on the crystal's structure and ground state.", "A partly filled 5f shell has several states in r²SCAN, and a calculation can end in one that is up to 0.1 eV per atom above the lowest, with another gap and another ranking of the magnetic orders.", "The ground state's moments on neptunium are the spins alone, without the orbital moments that spin–orbit coupling brings. The real moments on neptunium, and their order, may be quite different, or they may vanish.", "r²SCAN puts the filled 5f levels of neptunium too high and the empty ones too low, so the real gap may be much wider than r²SCAN's, as it was by 1.5 to 2 eV in our tests of three dioxides.", "r²SCAN+rVV10 can choose the wrong magnetic order, or give one to a crystal that really has none."], "caution": "The crystal's structure or ground state is in some doubt; see the notes after the results.", "values": {"band_gap_eV": 1.59, "gap_type": "direct", "least_direct_gap_eV": 1.59, "band_gap_with_spin_orbit_eV": null}, "structure": {"cell": {"a": 7.513, "b": 12.026, "c": 8.195, "beta": 122.33}, "sites": [["Pd", "2a", 0, 0, 0], ["Np", "2c", 0, 0, 0.5], ["I", "4i", 0.459, 0, 0.733], ["I", "8j", 0.0121, 0.1639, 0.2241]], "relaxed_in": "r²SCAN+rVV10", "starting_structure": "a calculated one from the Alexandria database"}, "ground_state": {"method": "r²SCAN+rVV10", "program": "dft", "energy_above_hull_meV_per_atom": 46, "band_gap_eV": 0.93, "band_gap_with_spin_orbit_eV": 0.79, "magnetic_order": "antiferromagnetic"}, "notes_on_the_results": {"notes": ["HSE06 with spin–orbit coupling isn't set up here for magnets. The change that the coupling makes in r²SCAN+rVV10 would leave a gap of 1.46 eV, but what it does to this partly filled shell there needn't hold in HSE06.", "The remaining notes are on the crystal's structure and ground state.", "Started from a learned potential's guess instead, DFT relaxes the crystal into another form, with space group C2/m and 39.31 Å³ per atom, which is 10 meV per atom lower, and which the energy above the hull doesn't count.", "The ground state's band edges weren't searched for again with spin–orbit coupling, so its gap with that may be too wide."]}, "run_times": {"this_property": ["HSE06 single point with band energies, 2 runs (16 atoms, 18 k-points, bands at 11 k-points, spin-polarised): 13 to 35 min each on 32 vCPUs.", "PBEsol+U single point, 2 runs (16 atoms, 4 k-points, spin-polarised): 32 s to 9.3 min each on 4 vCPUs (Intel Xeon).", "PBEsol+U search for the lowest filling of the orbitals (16 atoms, 4 k-points, spin-polarised, light settings): 6.3 min on 4 vCPUs (Intel Xeon).", "Together these used 26 vCPU-hours."]}}